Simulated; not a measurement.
{"formula": "NaLi2TcO4", "space_group": "I-42m", "property": "refractive index and optical absorption", "method": {"name": "r²SCAN by independent particles, moved to HSE06's gap, without excitons, local fields, phonons or spin–orbit coupling", "program": "dft", "known_error": "We have no test on magnets, and in our tests on 54 other crystals with direct gaps over 1.2 eV, it missed the refractive index measured below the gap by 3% on average."}, "notes": ["In a magnet one shift for all transitions is crude, and those within an ion's own shell, which colour many such crystals, are missing.", "The onsets share the error of HSE06's gap. In our one test on a magnet of a 4d or 5d metal HSE06's gap was about 2 eV wider than the measured one, and in 44 magnetic insulators of 3d metals it missed by 0.7 eV on average.", "The remaining notes are on the crystal's structure and ground state.", "r²SCAN can choose the wrong magnetic order, or give one to a crystal that really has none."], "caution": "Some of these results are doubtful; see the notes after them.", "values": {"refractive_index_at_long_wavelengths": 1.92, "electronic_permittivity": 3.67, "refractive_index_at_589_nm": 1.98, "birefringence_at_long_wavelengths": 0.011, "birefringence_at_589_nm": 0.008, "abbe_number": 15, "onset_of_direct_absorption_at_1_per_μm_eV": 3.14, "onset_above_band_gap_eV": 0.19, "onset_of_direct_absorption_at_10_per_μm_eV": 3.21, "direct_absorption_at_589_nm_per_μm": 0, "efficiency_of_an_ideal_solar_cell_0.5_μm_thick_by_direct_absorption_percent": 3.0}, "structure": {"cell": {"a": 5.149, "c": 7.032}, "sites": [["Na", "2a", 0, 0, 0], ["Li", "4d", 0, 0.5, 0.25], ["Tc", "2b", 0, 0, 0.5], ["O", "8i", 0.2099, 0.2099, 0.3561]], "relaxed_in": "r²SCAN", "starting_structure": "a calculated one from the Alexandria database"}, "ground_state": {"method": "r²SCAN", "program": "dft", "energy_above_hull_meV_per_atom": 69, "magnetic_order": "antiferromagnetic"}, "notes_on_the_results": {"notes": ["Every transition is moved up by 1.33 eV, which makes the least direct gap 3.12 eV, as in HSE06. The band gap in HSE06 is 2.95 eV, and without phonons nothing is absorbed between the two.", "The transition across r²SCAN's least direct gap is forbidden or nearly so: its Kane energy 2|p|²/m is under 0.01 eV. No transition at that point up to 3.0 eV higher has a mean Kane energy of 1 eV. But absorption is strong just above that gap, so the transition across the least direct gap doesn't describe the edge.", "The polarisations' onsets lie close together: their spread, from where one reaches 1 per μm to where all do, is 0.03 eV.", "Up to 10 eV, the mean ε₂, smoothed by 0.1 eV, has peaks of 1.6 at 3.3 eV, 4.2 at 6.3 eV and 6.7 at 7.5 eV.", "Sunlight (AM1.5G) offers 2.2 mA/cm² above the band gap of 2.95 eV, of which a film 500 nm thick on a mirror, with no reflection at its front, absorbs 1.2 by direct transitions. With only the radiative loss of a perfect absorber with that gap, a film's efficiency would be 3.0%.", "The order of its spins splits polarisations that the given structure makes alike, so the spread of the onsets is unsure, and the birefringence may owe something to that order.", "The remaining notes are on the crystal's structure and ground state.", "Without a U, the gap in r²SCAN of a compound with moments on an open d shell can be several times too narrow."]}, "run_times": {"this_property": ["HSE06 single point with band energies (16 atoms, 32 k-points, bands at 1 k-point, spin-polarised): 15 s on 16 vCPUs (Intel Xeon).", "r²SCAN single point with independent-particle optics (16 atoms, 216 k-points, 108 bands, k·p interpolation between the k-points, spin-polarised): 63 s on 16 vCPUs (Intel Xeon).", "r²SCAN single point with independent-particle optics (16 atoms, 216 k-points, 1 k-point for the optics, 33 empty bands, spin-polarised): 28 s on 16 vCPUs (Intel Xeon).", "Together these used 28 vCPU-minutes."]}}